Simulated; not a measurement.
{"title": "On HfF₄(100), one Hf atom takes 4 OCH₃ in exchange for the surface's halide", "sort": "ligand exchange", "process": "A model of a step in thermal atomic layer etching. Materials and reagents are varied systematically, so this pair needn't be a known or workable etch.", "surface": "HfF₄(100). The reacting atom is one of the top Hf atoms, chosen for its low coordination. It starts with 6 F as neighbours, of which 1 F is terminal.", "notation": "Each energy is that of its equation's right side less the left, so it's negative where energy is released. What isn't in square brackets is a gas.", "series": [{"series": "On fluorides and fluorinated surfaces, a metal atom takes 4 OCH₃ in exchange for the surface's halide", "what_changes": "the surface", "here": "HfF₄(100)"}, {"series": "On surfaces of HfF₄, a metal atom takes 4 OCH₃ in exchange for the surface's halide", "what_changes": "the face or the site", "here": "HfF₄(100)"}, {"series": "On HfF₄(100), one Hf atom takes 4 of an anionic ligand in exchange for the surface's halide", "what_changes": "the ligand", "here": "OCH₃"}, {"series": "On HfF₄(100), one Hf atom takes one OCH₃ after another", "what_changes": "their number", "here": 4}, {"series": "On fluorides and fluorinated surfaces, a metal atom takes as many OCH₃ as its valence", "what_changes": "the surface", "here": "HfF₄(100)"}], "method": {"slab": "The slab was cut from the crystal, at r²SCAN+rVV10's lattice, as a stoichiometric and nonpolar one whose ending the learned potential PET-MAD chose. Both its sides were relaxed in r²SCAN+rVV10 before its lowest atoms were held. For this record DFT relaxed all but the 54 held atoms of the slab's 160 (Hf₃₂F₁₂₈), in a periodic cell of 12.51 by 12.51 Å at 104° (1.52 nm²) that is 32.5 Å high.", "dft": "Plane-wave PAW DFT in our DFT code, with a cutoff of 570 eV (around which the plane waves fade out), the Γ point alone, Gaussian smearing of 0.02 eV and a dipole correction. Each gas is one molecule in a box, at the same cutoff. Structures were converged on r²SCAN+rVV10's own forces, to 0.03 eV/Å unless a doubt says otherwise, by our optimiser, in which a learned potential only chooses the next point. Each energy is then a single point with a search for lower electronic states, magnetic ones included. The values in HSE06-D3(BJ), rev-vdW-DF2, RPBE and ωB97M-V are such single points on r²SCAN+rVV10's structures, and not those methods' own minima or saddles. RPBE has no dispersion term, so can put a state that dispersion binds, as it does a large adsorbed molecule, far too high.", "search": "Each changed surface was searched with the potential PET-MAD-S 1.6, learned from r²SCAN without spin, with D3(BJ) added, in 432 to 480 relaxations from random starts, short hot dynamics, ligands placed anew and hops of anions. Only forms in which every ligand is whole and bonded to the reacting atom, and no other metal atom has moved by over 1.6 Å, were counted. Those counts include a deeper search, from new starts and with more moves of anions, for the surface with 3 OCH₃ on its Hf atom and 3 F fewer, the surface with 4 OCH₃ on its Hf atom and 4 F fewer and the surface without its Hf atom and 4 F. The vacancy was also searched without the limit on moves, which gained 0.1 eV at most. Molecules' shapes and spins were searched with the learned potential OrbMol-v2. DFT relaxed the lowest one or few of each, and its own lowest is given. A lower form may exist.", "crystal": "The bulk crystal is HfF₄ in the space group C2/c, relaxed in r²SCAN+rVV10, with a 3×3×4 mesh of k-points."}, "known_errors": ["This sort missed our check against the temperatures at which chlorosilanes and TiCl₄ begin to etch fluoride powders, which tests only an order. Over 17 cases, the energy of an atom's whole removal from one flat face in r²SCAN+rVV10 put 28 of 38 like pairs (74%) in the measured order, where the mark was 75% and chance gives 50%. Those cases rest on seven slabs, and no other ligand or sort of surface was tested.", "A search with twice the effort and another seed led DFT to a form of one of the changed surfaces over 0.1 eV lower in 11 of 46 repeated cases (by up to 1.33 eV). Those repeats were made without any deeper search. On halides, slabs with 1.5 to 2.1 times the atoms changed 12 cases' energies by 0.076 eV on average (2.1% of their mean size), and by at most 0.22. VASP, on the same structures and where it found the same total moments, changed 26 cases' energies by 0.035 eV on average (1.3% of their mean size), and by at most 0.18. A finer k-mesh changed 24 cases' energies by 0.007 eV on average (0.2% of their mean size), and by at most 0.08.", "With two or more ligands on the atom, one search alone can miss a far lower form. ", "Molecules and crystals passed our check of the changes between like cases, against measured or tabulated enthalpies, which include the vibrations that these energies lack. r²SCAN+rVV10's mean errors, with their shares of the enthalpies' mean size, were 0.17 eV (5%) for 19 sublimations of halides, 0.10 eV (9%) for 13 gaseous dimers and adducts, 0.31 eV (33%) for 9 gas reactions that each exchange two to four F for Cl (half of it from InF₃ alone) and 0.33 eV (35%) for 4 reactions that form gaseous acetylacetonates. In the first two groups its values mostly lie above the enthalpies. On r²SCAN+rVV10's structures the four shares were 4, 8, 50 and 52% in HSE06-D3(BJ); 11, 10, 39 and 46% in rev-vdW-DF2; 43, 42, 41 and 53% in RPBE; 4, 5, 35 and 24% in ωB97M-V.", "Energies are electronic ones, extrapolated to no smearing, with no zero-point, thermal or entropy terms and no spin–orbit coupling. They hold for this slab and coverage, and the slab's size wasn't varied for this case.", "These are differences between minima. No barrier was calculated, nor any decomposition of the ligands, and each gas is the one written molecule, though some would condense or form larger ones."], "values": [{"quantity": "energy to take up the last ligand from its acid", "definition": "[the surface with 3 OCH₃ on its Hf atom and 3 F fewer] + CH₃OH → [the surface with 4 OCH₃ on its Hf atom and 4 F fewer] + HF", "eV": {"r²SCAN+rVV10": 0.59, "HSE06-D3(BJ)": 0.53, "rev-vdW-DF2": 0.56, "RPBE": 0.87, "ωB97M-V": 0.57}, "agreement": "The 4 methods with dispersion agree on the sign, and span 0.06 eV, or 10% of r²SCAN+rVV10's value. RPBE, without dispersion, has the same sign as r²SCAN+rVV10."}, {"quantity": "energy for the atom to leave with its ligands", "definition": "[the surface with 4 OCH₃ on its Hf atom and 4 F fewer] → [the surface without its Hf atom and 4 F] + Hf(OCH₃)₄", "eV": {"r²SCAN+rVV10": 4.32, "HSE06-D3(BJ)": 3.82, "rev-vdW-DF2": 3.33, "RPBE": 0.42, "ωB97M-V": 4.37}, "agreement": "The 4 methods with dispersion agree on the sign, and span 1.04 eV, or 24% of r²SCAN+rVV10's value. RPBE, without dispersion, has the same sign as r²SCAN+rVV10."}, {"quantity": "energy for the atom to leave as its plain halide", "definition": "[the starting surface] → [the surface without its Hf atom and 4 F] + HfF₄", "eV": {"r²SCAN+rVV10": 3.65, "HSE06-D3(BJ)": 3.23, "rev-vdW-DF2": 2.69, "RPBE": 0.81, "ωB97M-V": 3.69}, "agreement": "The 4 methods with dispersion agree on the sign, and span 1.00 eV, or 27% of r²SCAN+rVV10's value. RPBE, without dispersion, has the same sign as r²SCAN+rVV10."}, {"quantity": "energy of the whole removal from this site", "definition": "[the starting surface] + 4 CH₃OH → [the surface without its Hf atom and 4 F] + Hf(OCH₃)₄ + 4 HF", "eV": {"r²SCAN+rVV10": 5.53, "HSE06-D3(BJ)": 4.93, "rev-vdW-DF2": 4.47, "RPBE": 2.91, "ωB97M-V": 5.46}, "agreement": "The 4 methods with dispersion agree on the sign, and span 1.06 eV, or 19% of r²SCAN+rVV10's value. RPBE, without dispersion, has the same sign as r²SCAN+rVV10."}, {"quantity": "energy of the whole removal from the bulk crystal", "definition": "[one Hf atom's share of the bulk crystal] + 4 CH₃OH → Hf(OCH₃)₄ + 4 HF", "eV": {"r²SCAN+rVV10": 4.61, "HSE06-D3(BJ)": 4.08, "rev-vdW-DF2": 3.75, "RPBE": 2.59, "ωB97M-V": 4.55}, "agreement": "The 4 methods with dispersion agree on the sign, and span 0.86 eV, or 19% of r²SCAN+rVV10's value. RPBE, without dispersion, has the same sign as r²SCAN+rVV10."}, {"quantity": "energy to take up the last ligand from another reagent", "definition": "[the surface with 3 OCH₃ on its Hf atom and 3 F fewer] + Si(CH₃)₃(OCH₃) → [the surface with 4 OCH₃ on its Hf atom and 4 F fewer] + SiF(CH₃)₃", "eV": {"r²SCAN+rVV10": 0.05, "HSE06-D3(BJ)": 0.03, "rev-vdW-DF2": 0.06, "RPBE": 0.25, "ωB97M-V": 0.06}, "agreement": "The 4 methods with dispersion agree on the sign, and span 0.03 eV. RPBE, without dispersion, has the same sign as r²SCAN+rVV10."}, {"quantity": "energy of the whole removal from this site by that reagent", "definition": "[the starting surface] + 4 Si(CH₃)₃(OCH₃) → [the surface without its Hf atom and 4 F] + Hf(OCH₃)₄ + 4 SiF(CH₃)₃", "eV": {"r²SCAN+rVV10": 3.34, "HSE06-D3(BJ)": 2.9, "rev-vdW-DF2": 2.46, "RPBE": 0.45, "ωB97M-V": 3.4}, "agreement": "The 4 methods with dispersion agree on the sign, and span 0.94 eV, or 28% of r²SCAN+rVV10's value. RPBE, without dispersion, has the same sign as r²SCAN+rVV10."}], "notes": ["In the search for the surface with 3 OCH₃ on its Hf atom and 3 F fewer, the learned potential met a form 0.34 eV below its own lowest, in which a ligand was no longer bonded to the reacting atom, and which DFT didn't calculate. That form was passed over, so the state may be metastable.", "In the search for the surface with 4 OCH₃ on its Hf atom and 4 F fewer, the learned potential met a form 0.35 eV below its own lowest, in which a ligand was no longer bonded to the reacting atom, and which DFT didn't calculate. That form was passed over, so the state may be metastable."], "states": {"about": "All of these are r²SCAN+rVV10's, unless a key names another method. An atom's number is its place in the cell, and a bonded neighbour is any atom within about 1.3 times the sum of the covalent radii. A slab's gap and edges are those of the whole thin slab at its k-points, surface states and underside included, so they aren't the material's own. Where a molecule has no bound empty level, its LUMO is a state of its box. The dipole is the whole cell's, and is positive where its positive end is on top. Numbers differ from state to state. Positions are those of the reacting atom, its ligands and their bonded neighbours, or of the atoms around a vacancy, with the vacuum along +z.", "each": [{"state": "the starting surface", "formula": "Hf₃₂F₁₂₈", "bonded_neighbours_Å": {"Hf30": "F148 1.87, F128 2.01, F134 2.02, F117 2.02, F139 2.04, F109 2.11"}, "bonds_that_tie_it_to_the_surface_Å": {"Hf30": [2.01, 2.02, 2.02, 2.04, 2.11]}, "bader_charges_e": {"Hf30": 2.91}, "gap_eV": {"r²SCAN+rVV10": 6.05, "HSE06-D3(BJ)": 7.61}, "band_edges_from_the_vacuum_eV": {"r²SCAN+rVV10": {"highest_filled": -10.83, "lowest_empty": -4.78}, "HSE06-D3(BJ)": {"highest_filled": -11.99, "lowest_empty": -4.38}}, "dipole_e_Å": 0.0, "positions_Å": "Hf30 4.20 6.51 17.83; F109 5.38 6.00 16.17; F117 4.10 4.52 18.15; F128 5.95 7.34 18.35; F134 3.69 8.34 17.14; F139 2.76 6.08 16.46; F148 3.32 6.80 19.46"}, {"state": "the surface with 3 OCH₃ on its Hf atom and 3 F fewer", "formula": "Hf₃₂C₃H₉O₃F₁₂₅", "other_starts_relaxed_by_dft_lie_higher_by_eV": [0.0, 0.11, 0.24], "bonded_neighbours_Å": {"Hf30": "O168 1.87, O158 2.10, O163 2.12, F133 2.07, F138 2.08, F109 2.13, C159 2.78"}, "bonds_that_tie_it_to_the_surface_Å": {"Hf30": [2.07, 2.08, 2.13]}, "ligands'_bonds_to_metal_atoms_Å": ["OCH₃: O158–Hf24 2.18, O158–Hf30 2.10", "OCH₃: O163–Hf21 2.23, O163–Hf30 2.12", "OCH₃: O168–Hf30 1.87"], "rise_from_its_starting_place_Å": 0.05, "bader_charges_e": {"Hf30": 2.78, "O158": -1.22, "O163": -1.23, "O168": -1.2, "sum over the ligands": -1.83}, "gap_eV": {"r²SCAN+rVV10": 4.09, "HSE06-D3(BJ)": 5.36}, "dipole_e_Å": 0.86}, {"state": "the surface with 4 OCH₃ on its Hf atom and 4 F fewer", "formula": "Hf₃₂C₄H₁₂O₄F₁₂₄", "other_starts_relaxed_by_dft_lie_higher_by_eV": [0.41], "bonded_neighbours_Å": {"Hf30": "O162 1.89, O157 1.92, O172 2.29, O167 2.39, F138 2.16, F133 2.19, F109 2.20"}, "bonds_that_tie_it_to_the_surface_Å": {"Hf30": [2.16, 2.19, 2.2]}, "ligands'_bonds_to_metal_atoms_Å": ["OCH₃: O157–Hf30 1.92", "OCH₃: O162–Hf30 1.89", "OCH₃: O167–Hf24 2.01, O167–Hf30 2.39", "OCH₃: O172–Hf21 2.04, O172–Hf30 2.29"], "rise_from_its_starting_place_Å": 0.17, "bader_charges_e": {"Hf30": 2.77, "O157": -1.22, "O162": -1.22, "O167": -1.22, "O172": -1.21, "sum over the ligands": -2.45}, "gap_eV": {"r²SCAN+rVV10": 3.44, "HSE06-D3(BJ)": 4.67}, "band_edges_from_the_vacuum_eV": {"r²SCAN+rVV10": {"highest_filled": -7.04, "lowest_empty": -3.6}, "HSE06-D3(BJ)": {"highest_filled": -7.85, "lowest_empty": -3.18}}, "dipole_e_Å": 0.99, "positions_Å": "Hf21 7.67 8.68 17.85; Hf24 2.97 2.62 17.82; Hf30 4.22 6.46 18.01; F109 5.44 6.11 16.21; F133 3.59 8.32 17.03; F138 2.86 5.97 16.40; O157 5.53 5.35 18.86; C158 6.80 5.20 19.44; H159 7.02 6.01 20.14; H160 6.86 4.24 19.97; H161 7.58 5.20 18.67; O162 3.20 7.15 19.45; C163 2.45 7.71 20.49; H164 2.91 8.63 20.84; H165 1.44 7.95 20.14; H166 2.38 7.01 21.33; O167 2.97 4.49 18.55; C168 2.49 4.46 19.91; H169 2.13 3.46 20.18; H170 3.30 4.73 20.59; H171 1.66 5.16 20.01; O172 5.81 8.06 18.40; C173 5.61 8.77 19.64; H174 5.62 8.08 20.48; H175 6.42 9.51 19.81; H176 4.67 9.32 19.60"}, {"state": "CH₃OH", "formula": "CH₄O", "bonded_neighbours_Å": {"H1": "O2 0.96"}, "bader_charges_e": {"H1": 0.56, "O2": -1.11}}, {"state": "HF", "formula": "HF", "bonded_neighbours_Å": {"H1": "F2 0.92"}, "bader_charges_e": {"H1": 0.72, "F2": -0.72}}, {"state": "the surface without its Hf atom and 4 F", "formula": "Hf₃₁F₁₂₄", "other_starts_relaxed_by_dft_lie_higher_by_eV": [0.05, 0.13, 0.31], "bonded_neighbours_Å": {"F136": "Hf30 1.91", "F115": "Hf24 1.88", "Hf21": "F126 1.88, F138 1.89, F108 2.01, F109 2.11, F125 2.13, F112 2.14", "Hf24": "F115 1.88, F140 1.89, F141 2.03, F116 2.07, F121 2.11, F130 2.13", "Hf29": "F143 1.86, F129 2.03, F123 2.05, F128 2.06, F127 2.06, F137 2.08", "Hf22": "F52 2.02, F50 2.03, F112 2.04, F53 2.04, F45 2.08, F118 2.08, F111 2.09", "F126": "Hf21 1.88", "Hf25": "F139 1.88, F131 1.91, F122 2.13, F141 2.14, F117 2.15, F114 2.16, F108 2.20"}, "gap_eV": {"r²SCAN+rVV10": 5.8, "HSE06-D3(BJ)": 7.39}, "dipole_e_Å": -0.1, "positions_Å": "Hf21 -1.84 -3.47 17.81; Hf22 -2.16 -6.42 15.01; Hf24 2.93 2.53 17.92; Hf25 -0.41 0.39 17.89; Hf29 2.57 10.26 16.90; F115 2.97 4.06 19.01; F126 -1.27 -4.56 19.22; F136 2.88 6.15 16.21"}, {"state": "Hf(OCH₃)₄", "formula": "HfC₄H₁₂O₄", "bonded_neighbours_Å": {"Hf1": "O17 1.92, O12 1.92, O7 1.92, O2 1.92"}, "bader_charges_e": {"Hf1": 2.65, "O2": -1.27, "O7": -1.27, "O12": -1.27, "O17": -1.27}, "homo_lumo_gap_eV": {"r²SCAN+rVV10": 6.07, "HSE06-D3(BJ)": 6.58}, "positions_Å": "Hf1 8.80 9.54 8.82; O2 7.81 7.98 8.30; C3 7.09 6.85 7.92; H4 6.53 6.44 8.77; H5 6.38 7.09 7.12; H6 7.77 6.07 7.55; O7 10.66 9.26 8.47; C8 12.02 9.06 8.22; H9 12.61 9.24 9.12; H10 12.20 8.03 7.89; H11 12.37 9.74 7.44; O12 8.18 11.05 7.82; C13 7.74 12.15 7.10; H14 8.55 12.58 6.51; H15 6.93 11.87 6.42; H16 7.36 12.93 7.78; O17 8.54 9.86 10.69; C18 8.35 10.10 12.05; H19 9.30 10.14 12.58; H20 7.83 11.05 12.20; H21 7.74 9.30 12.50"}, {"state": "HfF₄", "formula": "HfF₄", "bonded_neighbours_Å": {"Hf1": "F5 1.89, F2 1.89, F4 1.89, F3 1.89"}, "bader_charges_e": {"Hf1": 2.78, "F5": -0.69}}, {"state": "Si(CH₃)₃(OCH₃)", "formula": "SiC₄H₁₂O", "bonded_neighbours_Å": {"Si1": "O14 1.65, C6 1.86, C10 1.87, C2 1.87"}, "bader_charges_e": {"Si1": 3.05, "C10": -0.73, "O14": -1.42}}, {"state": "SiF(CH₃)₃", "formula": "SiC₃H₉F", "bonded_neighbours_Å": {"Si1": "F2 1.61, C11 1.86, C3 1.86, C7 1.86"}, "bader_charges_e": {"Si1": 3.06, "F2": -0.88, "C11": -0.75}}]}, "run_times": ["r²SCAN+rVV10 relaxation in our DFT code, with the learned potential PET-MAD choosing the steps, 16 runs (155 to 176 atoms): 59 to 569 s each on 16 vCPUs (AMD EPYC, Intel Xeon).", "r²SCAN+rVV10 single point in our DFT code, with a search for lower electronic states, 16 runs (155 to 176 atoms): 144 to 649 s each on 16 vCPUs (AMD EPYC, Intel Xeon).", "search for low forms with the learned potential PET-MAD and D3(BJ), 9 runs (155 to 176 atoms): 2,130 to 6,309 s each on 16 vCPUs (AMD EPYC, Intel Xeon).", "search for low forms with the learned potential PET-MAD and D3(BJ), 3 runs (155 to 160 atoms): 2,916 to 3,122 s each on 32 vCPUs (AMD EPYC).", "rev-vdW-DF2 single point in our DFT code, with a search for lower electronic states, 5 runs (155 to 176 atoms): 68 to 165 s each on 16 vCPUs (AMD EPYC, Intel Xeon).", "RPBE single point in our DFT code, with a search for lower electronic states, 5 runs (155 to 176 atoms): 55 to 104 s each on 16 vCPUs (AMD EPYC).", "HSE06-D3(BJ) single point in our DFT code, with a search for lower electronic states, 2 runs (155 to 160 atoms): 26 to 29 s each on one H200.", "ωB97M-V single point in our DFT code, with a search for lower electronic states, 2 runs (155 to 160 atoms): 72 to 75 s each on one H200.", "HSE06-D3(BJ) single point in our DFT code, with a search for lower electronic states, 2 runs (172 to 176 atoms): 1,646 to 2,605 s each on 16 vCPUs (AMD EPYC, Intel Xeon).", "a run of our DFT code that needed more memory, 2 runs (172 to 176 atoms): 1,448 to 3,476 s each on 16 vCPUs (AMD EPYC, Intel Xeon).", "ωB97M-V single point in our DFT code, with a search for lower electronic states, 2 runs (172 to 176 atoms): 3,826 to 9,568 s each on 32 vCPUs (AMD EPYC 9755, Intel Xeon).", "search for a molecule's low forms with the learned potential OrbMol-v2, 6 runs (2 to 21 atoms): 9 to 42 s each on 8 vCPUs (AMD EPYC, Intel Xeon).", "r²SCAN+rVV10 relaxation of a molecule in our DFT code, with the learned potential OrbMol-v2 choosing the steps, 6 runs (2 to 21 atoms): 12 to 70 s each on 16 vCPUs (AMD EPYC).", "r²SCAN+rVV10 single point of a molecule in our DFT code, with a search for lower electronic states, 5 runs (2 to 18 atoms): 32 to 57 s each on 8 vCPUs (AMD EPYC).", "rev-vdW-DF2 single point of a molecule in our DFT code, with a search for lower electronic states, 5 runs (2 to 18 atoms): 18 to 36 s each on 8 vCPUs (AMD EPYC).", "RPBE single point of a molecule in our DFT code, with a search for lower electronic states, 5 runs (2 to 18 atoms): 9 to 18 s each on 8 vCPUs (AMD EPYC).", "HSE06-D3(BJ) single point of a molecule in our DFT code, with a search for lower electronic states, 3 runs (2 to 14 atoms): 19 to 38 s each on 8 vCPUs (AMD EPYC).", "ωB97M-V single point of a molecule in our DFT code, with a search for lower electronic states, 2 runs (2 to 6 atoms): 66 to 80 s each on 8 vCPUs (AMD EPYC).", "HSE06-D3(BJ) single point in our DFT code, with a search for lower electronic states (155 atoms): 26 s on one H100.", "ωB97M-V single point in our DFT code, with a search for lower electronic states (155 atoms): 77 s on one H100.", "r²SCAN+rVV10 single point of a molecule in our DFT code, with a search for lower electronic states (21 atoms): 75 s on 16 vCPUs (AMD EPYC).", "rev-vdW-DF2 single point of a molecule in our DFT code, with a search for lower electronic states (21 atoms): 28 s on 16 vCPUs (AMD EPYC).", "RPBE single point of a molecule in our DFT code, with a search for lower electronic states (21 atoms): 20 s on 16 vCPUs (AMD EPYC).", "HSE06-D3(BJ) single point of a molecule in our DFT code, with a search for lower electronic states, 3 runs (5 to 21 atoms): 10 to 11 s each on one H200.", "ωB97M-V single point of a molecule in our DFT code, with a search for lower electronic states, 3 runs (14 to 21 atoms): 18 to 30 s each on one H200.", "ωB97M-V single point of a molecule in our DFT code, with a search for lower electronic states (5 atoms): 17 s on one H100.", "a run of our DFT code that needed more memory (14 atoms): 55 s on 8 vCPUs (AMD EPYC).", "r²SCAN+rVV10 single point of the bulk crystal in our DFT code, with a search for lower electronic states (30 atoms): 32 s on 16 vCPUs (AMD EPYC).", "rev-vdW-DF2 single point of the bulk crystal in our DFT code, with a search for lower electronic states (30 atoms): 13 s on 16 vCPUs (AMD EPYC).", "RPBE single point of the bulk crystal in our DFT code, with a search for lower electronic states (30 atoms): 12 s on 16 vCPUs (AMD EPYC).", "HSE06-D3(BJ) single point of the bulk crystal in our DFT code, with a search for lower electronic states (30 atoms): 26 s on one H200.", "ωB97M-V single point of the bulk crystal in our DFT code, with a search for lower electronic states (30 atoms): 43 s on one H200."]}